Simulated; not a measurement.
{"formula": "FrTi2Cl7", "space_group": "P2_1/m", "property": "band gap", "method": {"name": "HSE06, without phonons or spin–orbit coupling, but for the values that name the coupling", "program": "dft", "known_error": "In our tests on 44 magnetic insulators of 3d metals, HSE06 missed the measured gap, mostly an edge of absorption, by 0.7 eV on average, and was usually too wide."}, "notes": ["Excitations within a partly filled d shell can absorb light far below this gap.", "That is with the moments along c, and is only an estimate, since a magnet's band edges may be other states in the two methods.", "Coordinates of k are in the reciprocal axes of the conventional cell.", "The remaining notes are on the crystal's structure and ground state.", "Nearly all the compounds of Fr from which the hull is built are copies of like elements' compounds, so a missing competing phase is likelier than usual.", "r²SCAN+U+rVV10 can choose the wrong magnetic order, or give one to a crystal that really has none.", "A U can give moments to a compound with one d electron that really has none, as it does the metal SrVO₃, and VO₂, whose ions really pair."], "caution": "The crystal's structure or ground state is in some doubt; see the notes after the results.", "structure": {"cell": {"a": 6.306, "b": 11.75, "c": 7.297, "beta": 91.09}, "sites": [["Fr", "2e", 0.0584, 0.25, 0.3617], ["Ti", "4f", 0.4066, 0.1105, 0.8556], ["Cl", "2e", 0.1092, 0.25, 0.8635], ["Cl", "2e", 0.5643, 0.25, 0.6416], ["Cl", "2e", 0.5532, 0.25, 0.088], ["Cl", "4f", 0.2549, 0.0048, 0.6282], ["Cl", "4f", 0.2654, 0.5011, 0.1096]], "relaxed_in": "r²SCAN+U+rVV10 (U = 1.4 eV on Ti)", "starting_structure": "a guess, made by putting other elements into another crystal's structure, with its cell estimated from like compounds, by learned potentials and a fit to DFT's volumes"}, "values": {"band_gap_eV": 2.82, "gap_type": "direct", "valence_top_at": "Γ", "conduction_bottom_at": "Γ", "least_direct_gap_eV": 2.82, "band_gap_with_spin_orbit_eV": 2.82, "sizes_of_the_largest_moments_within_atomic_spheres_μB": {"Ti": 0.78}}, "ground_state": {"method": "r²SCAN+U+rVV10", "program": "dft", "energy_above_hull_meV_per_atom": 7, "band_gap_eV": 1.92, "band_gap_with_spin_orbit_eV": 1.91, "magnetic_order": "antiferromagnetic"}, "notes_on_the_results": {"notes": ["The valence bands are as high at the zone-boundary point k = (0.5, 0, −0.5), to within 0.01 eV.", "Spin–orbit coupling doesn't change the gap in r²SCAN+U+rVV10 on this structure, and so is taken not to change HSE06's.", "The remaining notes are on the crystal's structure and ground state.", "The crystal lies 7 meV per atom above another structure of this formula, one built by analogy with a form of CsTi₂Cl₇, in space group P2/c."]}, "run_times": {"this_property": ["HSE06 single point with band energies (20 atoms, 8 k-points, bands at 6 k-points, spin-polarised): 2.0 min on 32 vCPUs (Intel Xeon)."]}}